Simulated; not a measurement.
{"property": "XPS core-level shifts at a defect", "host": "monoclinic ZrO₂", "formula": "ZrO2", "space_group": "P2_1/c", "defect": "F on a site of O next to a vacancy of O", "symbol": "F_O–v_O(+1)", "charge": 1, "series": ["Core-level shifts of F in monoclinic ZrO₂", "Core-level shifts of the host's atoms around a guest on a site of O next to a vacancy of O in monoclinic ZrO₂"], "method": "Every value is calculated by DFT, and not measured, in the plane-wave PAW program VASP 6.6.1. The cell has 144 sites, on a lattice from r²SCAN in our DFT code, with one mean-value k-point, a cutoff of 410 eV and the PAW files F, O and Zr_sv. The start is the lowest state of this charge in an earlier search of many sites, shapes and spins, in r²SCAN and HSE06. Its relaxation is in the meta-GGA r²SCAN, as a closed shell. That state's bonds, charges and core levels are used to choose at most three atoms, within 5.5 Å of the defect. On that structure, r²SCAN, the screened hybrid HSE06 and the GGA PBEsol give each one's binding energy as the difference of two total energies (ΔSCF), without and with a whole core hole. Its electron leaves the cell, the valence electrons relax, and the atoms and the other core electrons are held. The hole has no spin, and there is no spin–orbit coupling. Such an energy holds a constant of the PAW file, so only its shift is given, from a reference in the same supercell. Our own code aligns each cell with the perfect one by its far atoms' core levels, and takes out the potential of a charged defect's images, as Kumagai and Oba's point charges (Phys. Rev. B 89, 195205) in the crystal's calculated static permittivity. Bader charges are from critic2, with the smooth valence density summed in the whole density's basins, so they can differ from all-electron ones. The warm-ups start from neutral atoms' density, which in a charged cell draws a harmless warning from VASP's mixer (BRMIX).", "definitions": "A positive shift is to a higher binding energy. It's that between two peaks of one sample, with one Fermi level, in the limit of few defects. A defect that moves the Fermi level also moves all the peaks together, which isn't counted. A charged defect's own potential is counted, with no screening by free carriers or by a nearby defect of the other sign. The initial-state part is from the Kohn–Sham core level in the ground state, and the screening part is the rest, which is negative where the electrons screen the hole better than at the reference. The final state is the one that an SCF with a closed shell reached, and there are no satellites, widths or intensities. Few atoms lie beside a dilute defect, so a shift doesn't show that its peak could be seen. A small v is a vacancy.", "lab_check": "This method missed its lab check, whose mark was a mean miss of 25%. On 36 shifts of a host's atom with one or two known bonds changed, r²SCAN's mean miss was 0.63 eV, or 56% of the measured shifts' mean size (59% in HSE06 and 52% in PBEsol). Of the 34 that were measured at 0.3 eV or more, it gave 33 the right sign and 1 almost no shift, but it gave the smaller shift of Si–H in silicon the wrong sign. All are lines of O, C, Si, Ge or As, so no metal's line was checked, and none was measured at a lone defect in a bulk crystal. They are of the same bond at a surface, at an interface or in a film, where its strain, screening and charge differ. Our shift was too large in 13 of the 14 where our defect was charged (mostly O–H), and too small in 15 of the 22 where it was neutral. On 6 shifts between two forms of a guest, mostly in heavily doped or implanted samples, r²SCAN's mean miss was 2.55 eV (89%), with every sign right. Most of that miss is from two shifts in SiO₂ between forms of opposite charge, which it made about 2.5 times too large.", "known_error": "In our tests in r²SCAN, a cell about twice as large moved 35 shifts at 16 charged defects by a mean 0.02 eV (1.5% of their mean size) and at most 0.08, and 12 shifts at 6 neutral ones by a mean 0.04 eV (6%) and at most 0.15, at a deep defect in silicon. A cutoff of 600 eV with harder PAW files for the light elements moved 20 shifts by a mean 0.01 eV (0.7%). Like atoms' core levels in the perfect cells differ by up to 0.04 eV, and mostly by under 0.01, so a shift of under 0.1 eV means little. Searching 61 defects again, with three times the random moves, found a lower state at 7 of their 183 stable charges (4%).", "lines": [{"line": "F 1s", "atom": "F1", "which": "the defect's own F", "neighbours_in_r²SCAN": "3 Zr at 2.17 to 2.30 Å and 6 O at 2.50 to 2.80 Å", "Bader_charge_in_r²SCAN_e": -0.81, "against": "the line of F_O(+1) in the same crystal", "shift_eV": {"r²SCAN": -0.09, "HSE06": -0.1, "PBEsol": -0.08}, "agreement_between_methods": "The three methods agree that it's within 0.1 eV of zero. They span 0.02 eV.", "parts_in_r²SCAN_eV": {"initial_state": -0.03, "screening": -0.06}, "alignment_and_images_included_in_r²SCAN_eV": -0.04, "reference_sites_in_r²SCAN": [{"neighbours": "3 Zr at 2.17 to 2.30 Å and 6 O at 2.50 to 2.80 Å", "Bader_charge_e": -0.8}]}, {"line": "Zr 3d", "atom": "Zr2", "which": "the Zr whose bonds the defect changes most, or one of several such, which is on or near a site of its own, 2.2 Å from the nearest part of the defect", "neighbours_in_r²SCAN": "5 O at 2.05 to 2.21 Å and 1 F at 2.17 Å", "Bader_charge_in_r²SCAN_e": 2.32, "against": "the line of Zr in the perfect crystal", "shift_eV": {"r²SCAN": -0.46, "HSE06": -0.54, "PBEsol": -0.34}, "agreement_between_methods": "The three methods agree on the sign. They span 0.20 eV, or 45% of their mean size.", "parts_in_r²SCAN_eV": {"initial_state": 0.09, "screening": -0.55}, "alignment_and_images_included_in_r²SCAN_eV": 0.12, "reference_sites_in_r²SCAN": [{"neighbours": "7 O at 2.05 to 2.27 Å", "Bader_charge_e": 2.66}]}, {"line": "O 1s", "atom": "O10", "which": "of the O at and around the defect, the one with the largest initial-state shift, which is on or near a site of its own, 2.6 Å from the nearest part of the defect", "neighbours_in_r²SCAN": "4 Zr at 2.13 to 2.33 Å", "Bader_charge_in_r²SCAN_e": -1.37, "against": "the line of O on the same kind of site in the perfect crystal", "shift_eV": {"r²SCAN": 0.37, "HSE06": 0.37, "PBEsol": 0.38}, "shift_from_the_mean_line_of_all_its_sites_eV": {"r²SCAN": 0.6, "HSE06": 0.62, "PBEsol": 0.6}, "agreement_between_methods": "The three methods agree on the sign. They span 0.01 eV, or 3% of their mean size.", "parts_in_r²SCAN_eV": {"initial_state": 0.44, "screening": -0.07}, "alignment_and_images_included_in_r²SCAN_eV": 0.11, "reference_sites_in_r²SCAN": [{"is_this_atom's": true, "share": 0.5, "neighbours": "4 Zr at 2.15 to 2.27 Å", "Bader_charge_e": -1.36, "shift_from_the_mean_eV": 0.22}, {"share": 0.5, "neighbours": "3 Zr at 2.05 to 2.16 Å", "Bader_charge_e": -1.3, "shift_from_the_mean_eV": -0.22}]}], "structure_in_r²SCAN": {"shape": "One F lies on a 3-fold site of O, with 3 Zr at 2.17 to 2.30 Å and 6 O at 2.50 to 2.80 Å. A 4-fold site of O is empty, 2.89 Å from the F. The empty site of O is of kind 1 of 2, which has 4 Zr at 2.15 to 2.27 Å in the perfect crystal. The site of O that holds F is of kind 2 of 2, which has 3 Zr at 2.05 to 2.16 Å in the perfect crystal.", "largest_force_eV_per_Å": 0.03, "triplet_above_the_closed_shell_at_this_structure_and_k_point_eV": 1.24, "nearest_and_most_shifted_atoms": {"columns": "atom, x, y and z (Å from the defect's middle), Bader charge (e), and initial-state shift (eV; F 1s, O 1s and Zr 3d) from its own site in the perfect crystal, or for one of the defect's own atoms from its reference", "rows": ["F1 1.163 -0.182 0.834 -0.81 -0.03", "Zr2 -0.630 -1.376 0.560 +2.32 +0.09", "Zr3 -2.735 1.293 0.163 +2.13 -0.27", "Zr4 2.493 1.403 0.096 +2.68 +0.44", "Zr5 -2.327 -0.872 -2.468 +2.43 -0.30", "Zr6 -0.053 1.749 -2.066 +2.52 +0.01", "Zr7 2.005 -0.919 2.845 +2.67 +0.34", "O8 3.448 0.263 1.757 -1.36 +0.30", "O9 -3.471 0.644 -1.744 -1.32 +0.21", "O10 -1.646 -2.320 -1.058 -1.37 +0.44", "O11 0.261 -1.956 2.457 -1.30 +0.21", "O12 -0.745 0.251 -3.393 -1.37 +0.21", "O13 -1.571 0.240 1.739 -1.37 +0.30", "O14 1.621 0.585 -1.696 -1.31 +0.23", "O15 -1.618 2.829 -1.064 -1.37 +0.21", "O16 0.699 2.366 -0.120 -1.31 +0.25", "O17 -2.100 -2.452 1.557 -1.34 +0.36", "O18 3.502 2.855 -1.082 -1.35 +0.37"]}, "references": {"F_O(+1)": "One F lies on a 3-fold site of O, with 3 Zr at 2.17 to 2.30 Å and 6 O at 2.50 to 2.80 Å. The site of O that holds F is of kind 2 of 2, which has 3 Zr at 2.05 to 2.16 Å in the perfect crystal."}, "primitive_cell_Å": ["5.1534 0.0000 -0.0098", "0.0000 5.2249 0.0000", "-0.8617 0.0000 5.2606"], "supercell_matrix": [[-1, -2, -1], [1, -2, 1], [-2, 1, 1]], "nearest_image_Å": 12.5}, "run_times": ["r²SCAN relaxation in VASP, with core levels and a triplet's single point, 2 runs (143 to 144 atoms): 848 to 1,449 s each on 16 vCPUs (AMD EPYC, Intel Xeon).", "r²SCAN relaxation of the perfect cell in VASP, with core levels and Bader charges (144 atoms): 405 s on 16 vCPUs (AMD EPYC).", "r²SCAN single point in VASP, and its Bader charges in critic2, 3 runs (143 to 144 atoms): 243 to 462 s each on 16 vCPUs (AMD EPYC).", "r²SCAN single points without a core hole and with each, in VASP, from a semilocal warm-up, 4 runs (143 to 144 atoms): 260 to 680 s each on 16 vCPUs (AMD EPYC, Intel Xeon).", "HSE06 single point without a core hole, in VASP, from a semilocal warm-up, 3 runs (143 to 144 atoms): 1,154 to 1,397 s each on 16 vCPUs (AMD EPYC).", "HSE06 single point with a core hole, in VASP, from a semilocal warm-up, 7 runs (143 to 144 atoms): 692 to 1,271 s each on 16 vCPUs (AMD EPYC, Intel Xeon).", "PBEsol single points without a core hole and with each, in VASP, from a semilocal warm-up, 4 runs (143 to 144 atoms): 239 to 613 s each on 16 vCPUs (AMD EPYC).", "PBEsol single point without a core hole, in VASP, from a semilocal warm-up (144 atoms): 140 s on 16 vCPUs (AMD EPYC)."]}